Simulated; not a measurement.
{"formula": "Ag4P2S7", "space_group": "C2/c", "property": "point defect", "of": {"defect": "Ag vacancy", "site": ["Ag", "8f", 0.0394, 0.2153, 0.0538]}, "method": {"name": "HSE06 supercell at one k-point, with the atoms held where r²SCAN left them after a search in PBEsol, and corrected for its size", "program": "VASP 6.6.1, with our DFT code for the band gap and the permittivities, and pydefect 0.10.1 for the correction"}, "notes": ["Charges from +1 to −1 were calculated, in a supercell of 78 atoms whose images lie 10.9 Å apart. There, at one mean-value k-point, away from Γ, VASP relaxed nine defect structures with PBEsol, and then, with r²SCAN, the best at each charge that the defect held. A relaxation stops, often at its first step in the second functional, once it is predicted to gain under 4 meV more in the first or 8 meV in the second, and that gain is counted. One that runs out of steps may have up to 50 meV left. The size correction (after Kumagai and Oba) uses a static permittivity of 8.6 to 11.7 by axis. Of two sites it is on the one that is lowest at a charge of −1, by 0.03 eV in PBEsol. Its other charges were started only there, and on another site its levels may differ.", "The remaining notes are on the crystal's structure and ground state.", "r²SCAN puts Cu's and Ag's filled d levels too high, so such a compound's gap is typically 0.6 to 1.1 eV too narrow, and can close."], "caution": "Some of these results are doubtful; see the notes after them.", "values": {"host_band_gap_eV": 2.9, "stable_charges": [0, -1], "transition_levels": [{"charges": "0/-1", "above_valence_band_eV": null, "below_conduction_band_eV": null}]}, "structure": {"cell": {"a": 10.881, "b": 6.547, "c": 16.333, "beta": 106.73}, "sites": [["Ag", "8f", 0.0394, 0.2153, 0.0538], ["Ag", "8f", 0.2421, 0.2084, 0.662], ["P", "8f", 0.1088, 0.1779, 0.8567], ["S", "4e", 0, -0.0024, 0.25], ["S", "8f", 0.0047, 0.3654, 0.5993], ["S", "8f", 0.1731, 0.064, 0.4359], ["S", "8f", 0.2439, 0.1786, 0.1766]], "relaxed_in": "r²SCAN", "starting_structure": "a measured one from the Crystallography Open Database"}, "ground_state": {"method": "r²SCAN", "program": "our DFT code", "energy_above_hull_meV_per_atom": 0, "magnetic_order": "none"}, "notes_on_the_results": {"notes": ["VASP then ran HSE06 on three of the defect's structures and on the perfect cell, with the atoms held. Those are the states that were stable in r²SCAN or might become so, and the hybrid hasn't tested any other charge. The valence-band top is the perfect cell's highest level, moved by r²SCAN's step from its k-point to the true top, and the gap of 2.9 eV is HSE06's by our DFT code.", "A carrier is widely spread in the hybrid. In so small a cell its exchange with itself and the size correction then make its level too deep, so that isn't settled. In our tests such acceptors came out 0.15 to 0.35 eV deeper than measured.", "As the Fermi level rises through the gap, the defect's charge goes from 0 to −1. (0/−1) isn't settled, and came out 0.24 eV above the valence-band top and 2.66 eV below the conduction-band bottom. No positive state was found to be stable in the gap (though the crossing (+1/0) lies only 0.10 eV inside the valence band).", "Counting from the valence-band top, the study from r²SCAN's energies, in the same gap, has (0/−1) at 0.12 eV.", "At a charge of −1, its 4 nearest S (at first 2.54 to 2.90 Å away) move by up to 0.3 Å outwards and 0.1 Å inwards. At a charge of 0, with one unpaired electron, its 4 nearest S (at first 2.54 to 2.90 Å away) move by up to 0.2 Å outwards and 0.1 Å inwards.", "At a charge of 0 a carrier has a wide orbital, which in so small a cell gains up to 0.08 eV too much by exchange with itself, so it may be bound that much less.", "HSE06 often makes so wide a gap too narrow, by a few tenths of an eV or, in the widest, by over 2 eV, so levels may lie further from one edge or both than is given, and one just inside the true gap may be missed."], "on_the_method": {"known_error": "This sort of defect wasn't checked systematically, but donors' levels deeper than 0.1 eV were 0.3 eV from measured ones on average, and anion vacancies' 0.5 eV."}}, "run_times": {"this_property": ["Our DFT code, r²SCAN single point (26 atoms, 15 k-points): 15 s on 4 vCPUs (AMD EPYC).", "Our DFT code, HSE06 single point with band energies (26 atoms, 15 k-points, bands at 2 k-points): 4.5 min on 16 vCPUs (AMD EPYC).", "Our DFT code, r²SCAN single point with band energies (26 atoms, 36 k-points, bands at 4 k-points): 11 s on 16 vCPUs (AMD EPYC).", "Our DFT code, r²SCAN DFPT Γ-point phonons, permittivity and Born charges with their ground state (26 atoms, 32 k-points, further k-points of its own for the field's response): 2.5 min on 16 vCPUs (AMD EPYC).", "pydefect, finite-size charge corrections, 10 runs: 2 to 3 s each on 4 vCPUs, summing to 27 s.", "Its runs, timed or not, include those on the perfect crystal, and the semilocal search for the defect's structures."]}}